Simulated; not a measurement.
{"formula": "C8N4S3", "space_group": "P2_1/c", "property": "Bader charges", "method": {"name": "r²SCAN+rVV10, with Bader's analysis of the density", "program": "our DFT code", "known_error": "In our tests on over 100 crystals, our DFT code's and VASP's mean charges of an element differed by 0.01 e in the median, and by about 0.3 e at most, in perchlorates, where our DFT code's match a calculation with all the electrons."}, "notes": ["Sites are numbered by element in the order of the structure's list, and are given only where an element's atoms differ by 0.05 e or more.", "A Bader charge is not an oxidation state: in a salt it's usually smaller, and in an alloy it also counts how the atoms share the space.", "Our own script averages the atoms' charges, and gives any maximum of the density on a bond between two like atoms of a non-metal or metalloid to those atoms."], "caution": "The crystal's structure or ground state is in some doubt; see the notes after the results.", "structure": {"cell": {"a": 11.836, "b": 6.652, "c": 14.068, "beta": 123.62}, "sites": [["C", "4e", 0.0236, 0.0495, 0.3918], ["C", "4e", 0.0991, 0.614, 0.8933], ["C", "4e", 0.2018, 0.6107, 0.8742], ["C", "4e", 0.246, 0.6907, 0.3769], ["C", "4e", 0.2907, 0.1478, 0.1766], ["C", "4e", 0.3087, 0.0085, 0.2598], ["C", "4e", 0.3531, 0.6813, 0.7623], ["C", "4e", 0.3859, 0.7379, 0.6836], ["N", "4e", 0.0417, 0.6835, 0.1126], ["N", "4e", 0.1852, 0.5465, 0.3958], ["N", "4e", 0.2767, 0.2348, 0.61], ["N", "4e", 0.4189, 0.716, 0.123], ["S", "4e", 0.0728, 0.8594, 0.9162], ["S", "4e", 0.2707, 0.1045, 0.3554], ["S", "4e", 0.378, 0.63, 0.3593]], "relaxed_in": "r²SCAN+rVV10", "starting_structure": "a measured one from the Crystallography Open Database"}, "values": {"mean_charges_e": {"C": 0.42, "N": -1.24, "S": 0.54}, "charges_of_unlike_sites_e": {"C1": 0.98, "C2": -0.07, "C3": -0.09, "C4": 0.55, "C5": 0.96, "C6": 0.02, "C7": 0.02, "C8": 0.96, "N1": -1.24, "N2": -1.3, "N3": -1.21, "N4": -1.21, "S1": 0.93, "S2": 0.38, "S3": 0.32}, "mean_basin_volumes_Å3": {"C": 9.3, "N": 20.3, "S": 24.8}}, "ground_state": {"method": "r²SCAN+rVV10", "program": "our DFT code", "energy_above_hull_meV_per_atom": 485, "magnetic_order": "none"}, "notes_on_the_results": {"notes": ["The remaining notes are on the crystal's structure and ground state.", "In our tests on crystals of molecules, so narrow a gap in r²SCAN+rVV10 was typically 25 to 40% narrower than HSE06's, which may itself be too narrow."]}, "run_times": {"this_property": ["Our DFT code, r²SCAN+rVV10 single point with Bader charges (60 atoms, 50 k-points): 63 s on 16 vCPUs (Intel Xeon)."]}}